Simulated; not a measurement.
{"material": "amorphous SiO₂/largely crystalline HfO₂ with an oxide layer of 50% Al and 50% Sn", "family": "dipole layers between amorphous silica and largely crystalline hafnia", "design": {"dopant": "Al", "codopant": "Sn", "share": 50}, "added_cations_1e14_per_cm2": {"Al": 3.63, "Sn": 3.63}, "method": "Learned potentials made this structure. NEP89 quenched the two films, and PET-MAD relaxed them, and then, with every mass set to 25 u, melted the middle of the stack at 5000 K, held it at 3200 K for 4.5 ps, cooled it to 1400 K in 9 ps and then to 100 K, and relaxed it. r²SCAN at 500 eV (PAW, Γ point, dipole correction) then relaxed it for up to 12 steps, towards 0.12 eV/Å. Atoms tagged 0 stayed where the potentials put them, and those tagged 2 moved as one body. The undoped stacks' and crystalline oxides' values were calculated beforehand in the DFT code, with the same PAW files. A threshold shift is the vacuum step of a blank, which is the same stack with a layer of HfO₂, less this stack's.", "check_against_measurements": "This method missed its check: for six elements, differences between mean shifts were 0.32 V off, where 0.25 was allowed and predicting no change gives 0.44. That supports a large change's direction, and not its size. The other quantities are unchecked. Measured with Al alone, in other stacks: +40 mV for each 10¹⁴/cm² (Suarez-Segovia et al., IEEE Electron Device Letters), and +0.12 V for 0.56 nm of its oxide (Zheng et al., IEEE Transactions on Electron Devices, 2022). No measured shift was compared for Sn.", "limits": "There is no silicon channel, gate metal or fixed charge, and the layer was put at the interface by hand. The potentials have no explicit long-range electrostatics. PET-MAD's energies favour large dipoles more than r²SCAN's do, so it probably exaggerates differences between layers. The slab's free faces can set its gap. The melt's height is fixed by an assumed volume for each oxide, which the added thickness mostly repeats.", "note": "This is one small glass. Its step scatters from glass to glass by 0.6 to 1.2 V, depending on the layer, so only the mean of many is a prediction. A state's shares are as the DFT code divides it among the atoms, and another division would give other shares.", "zero_of_the_shifts": "The blank only adds HfO₂ to HfO₂, which should shift nothing, yet its vacuum step lies 0.26 ± 0.05 V from that of the stack with no layer, for an unknown cause. So the zero of these shifts is unsure by about that much, and those from the blank were mostly more negative than the measured ones.", "threshold_shift_of_all_cells_V": {"mean": 0.034, "standard_error": 0.079, "cells": 118, "mean_from_the_stack_with_no_layer": 0.298}, "r2SCAN": {"vacuum_step_hafnia_less_silica_eV": -0.485, "slab_gap_eV": 2.567, "highest_filled_state_shares": {"O": 0.95, "Si": 0.0, "Hf": 0.05, "Sn": 0.0, "Al": 0.0}, "lowest_empty_state_shares": {"O": 0.53, "Si": 0.0, "Hf": 0.08, "Sn": 0.38, "Al": 0.01}, "threshold_shift_V": -1.1, "largest_force_left_eV_per_angstrom": 0.2, "dopants": {"Al": {"effective_coordination_number": 4.4, "oxygen_bond_angstrom": 1.807, "share_of_its_oxygens_on_Si": 0.31, "share_of_its_oxygens_on_Hf": 0.62}, "Sn": {"effective_coordination_number": 4.75, "oxygen_bond_angstrom": 2.02, "share_of_its_oxygens_on_Si": 0.42, "share_of_its_oxygens_on_Hf": 0.53}}, "Si_O_Si_bridges": 42, "oxygens_on_one_Si": 12, "O_O_bonds": 0}, "structure_from_the_learned_potentials": {"cell_angstrom": [10.5, 10.5, 29.0], "elements": "O O Si O O O O Si O O O Si O O O Si O Si Si O O O O O O O Si O Si Si O O O Si O O Si O Si O Si O O O O Si O O Si O Si O O O O Si O O Si O O Si Si O O Si Si O Si Si O O O Hf O Hf O Hf Hf Hf Hf Hf O O O O O Hf O O O O O O O Hf O Hf O Hf O Hf O O Hf O Hf O Hf O O O Hf O O O O Hf O O O O O Hf O Hf Hf O O O Hf O Hf O O O O Hf O Hf O O O O O O O Sn O O O Sn O O O Al Al O O Al O Al O O Sn Sn", "tags": "0111011001111001111101001101100101010000011001100000110001111011000011011112221212222212111212112221222111221211112221221212112112111111222221211111111111111111111111", "positions_angstrom": [[8.967, 6.445, 8.338], [9.19, 0.719, 10.963], [1.575, 3.767, 12.271], [4.701, 6.994, 9.856], [9.405, 0.626, 8.224], [9.488, 6.321, 12.512], [9.263, 4.845, 10.419], [9.169, 3.607, 6.469], [5.308, 5.463, 5.51], [5.919, 2.881, 13.396], [9.267, 9.049, 12.459], [9.649, 7.729, 13.314], [2.569, 7.293, 11.605], [7.286, 8.563, 8.102], [1.901, 3.538, 7.751], [2.105, 0.796, 13.095], [2.186, 2.404, 12.902], [2.058, 4.353, 9.179], [8.741, 0.079, 9.571], [4.834, 8.467, 11.798], [4.008, 9.13, 7.591], [3.672, 4.681, 9.255], [6.119, 5.39, 7.943], [0.86, 5.498, 9.011], [5.419, 9.931, 14.088], [8.99, 1.011, 13.569], [3.455, 10.267, 8.586], [7.854, 4.102, 12.32], [4.885, 10.001, 12.633], [6.698, 5.622, 6.391], [3.082, 10.198, 5.429], [10.457, 3.804, 12.52], [2.336, 0.606, 7.762], [9.67, 0.137, 12.414], [7.866, 4.524, 6.044], [2.144, 5.07, 13.011], [9.377, 0.523, 6.597], [7.292, 7.122, 6.035], [1.704, 3.716, 6.148], [3.676, 7.601, 5.295], [1.979, 0.696, 6.168], [5.815, 0.242, 11.552], [8.929, 7.748, 14.744], [3.804, 6.419, 7.475], [4.608, 0.813, 9.109], [6.345, 3.598, 12.0], [7.168, 0.47, 9.387], [8.884, 2.026, 6.145], [8.414, 7.812, 9.012], [9.402, 3.874, 8.054], [4.685, 5.792, 8.666], [0.396, 0.261, 6.02], [1.791, 3.666, 10.622], [0.757, 7.815, 13.674], [2.661, 4.949, 5.586], [9.754, 5.168, 8.959], [0.123, 4.007, 5.787], [7.276, 2.522, 15.877], [6.006, 3.25, 15.013], [3.055, 9.283, 9.848], [7.586, 7.274, 10.304], [7.172, 8.71, 6.468], [9.275, 4.781, 12.03], [6.115, 2.599, 10.696], [8.358, 9.813, 6.099], [4.127, 9.036, 5.974], [3.829, 6.07, 5.892], [2.122, 2.226, 5.592], [3.62, 8.043, 10.717], [5.885, 1.064, 10.176], [5.762, 9.239, 5.802], [9.318, 9.025, 9.537], [10.345, 2.54, 15.89], [7.562, 2.926, 18.131], [2.491, 2.064, 16.66], [3.799, 9.305, 22.17], [0.298, 5.424, 23.65], [2.046, 1.469, 23.273], [3.827, 7.231, 16.882], [7.294, 4.061, 22.18], [5.73, 5.328, 19.54], [2.047, 6.721, 23.278], [9.037, 5.472, 21.698], [7.299, 7.869, 23.705], [9.035, 0.221, 21.687], [0.297, 7.867, 23.701], [3.752, 9.541, 19.967], [0.297, 4.058, 22.175], [7.214, 9.448, 20.097], [0.305, 6.647, 19.15], [5.792, 3.937, 18.016], [5.55, 8.191, 21.889], [8.615, 5.009, 15.0], [2.046, 5.47, 21.695], [2.906, 7.079, 18.99], [1.902, 8.886, 19.116], [7.294, 2.616, 23.703], [7.296, 9.307, 22.17], [9.043, 2.945, 21.886], [9.234, 5.522, 19.562], [9.046, 8.191, 21.886], [0.296, 9.306, 22.172], [7.291, 0.174, 23.644], [1.791, 3.773, 18.247], [7.108, 8.116, 18.478], [0.221, 9.378, 20.073], [9.042, 1.471, 23.272], [5.545, 2.945, 21.889], [3.799, 3.453, 17.375], [5.548, 5.473, 21.696], [8.034, 7.229, 16.91], [7.494, 6.624, 19.763], [0.739, 2.034, 17.786], [10.251, 9.812, 15.774], [3.798, 0.171, 23.643], [2.048, 2.942, 21.883], [0.297, 2.614, 23.696], [9.068, 0.196, 19.468], [5.544, 0.222, 21.685], [3.797, 7.866, 23.7], [7.407, 4.112, 19.987], [2.047, 8.192, 21.886], [7.546, 9.96, 15.769], [5.548, 6.72, 23.283], [4.389, 1.465, 18.348], [7.189, 6.439, 15.152], [5.545, 1.467, 23.273], [0.238, 4.323, 20.187], [3.865, 4.5, 19.933], [0.289, 0.174, 23.643], [5.472, 0.205, 19.488], [9.063, 4.302, 17.905], [1.918, 5.374, 19.52], [1.8, 0.156, 18.056], [1.882, 8.182, 17.099], [8.867, 9.21, 18.08], [7.294, 5.424, 23.66], [9.046, 6.722, 23.282], [3.794, 2.614, 23.702], [3.797, 4.058, 22.177], [2.044, 0.219, 21.69], [10.467, 1.587, 19.549], [3.797, 5.424, 23.652], [5.916, 9.655, 17.849], [5.395, 6.877, 18.327], [7.196, 1.422, 19.409], [2.077, 0.298, 14.619], [6.222, 6.803, 11.567], [9.001, 1.369, 17.59], [5.604, 7.711, 15.866], [5.54, 4.954, 11.547], [8.839, 1.1, 15.541], [3.931, 9.709, 16.354], [6.863, 7.115, 13.312], [0.785, 0.233, 12.354], [5.699, 9.512, 15.816], [8.865, 8.774, 16.286], [6.02, 4.85, 15.166], [3.488, 5.337, 16.817], [3.302, 0.608, 17.171], [2.937, 7.484, 14.768], [2.211, 6.786, 13.28], [3.391, 0.072, 12.395], [4.691, 2.705, 15.738], [10.257, 4.639, 15.991], [1.607, 9.02, 15.314]]}, "structure_after_r2SCAN": {"cell_angstrom": [10.5, 10.5, 29.0], "elements": "O O Si O O O O Si O O O Si O O O Si O Si Si O O O O O O O Si O Si Si O O O Si O O Si O Si O Si O O O O Si O O Si O Si O O O O Si O O Si O O Si Si O O Si Si O Si Si O O O Hf O Hf O Hf Hf Hf Hf Hf O O O O O Hf O O O O O O O Hf O Hf O Hf O Hf O O Hf O Hf O Hf O O O Hf O O O O Hf O O O O O Hf O Hf Hf O O O Hf O Hf O O O O Hf O Hf O O O O O O O Sn O O O Sn O O O Al Al O O Al O Al O O Sn Sn", "tags": "0111011001111001111101001101100101010000011001100000110001111011000011011112221212222212111212112221222111221211112221221212112112111111222221211111111111111111111111", "positions_angstrom": [[8.967, 6.445, 8.338], [9.174, 0.681, 10.912], [1.541, 3.653, 12.202], [4.729, 7.014, 9.821], [9.405, 0.626, 8.224], [9.518, 6.221, 12.418], [9.207, 4.767, 10.382], [9.169, 3.607, 6.469], [5.308, 5.463, 5.51], [5.829, 2.722, 13.191], [9.261, 8.928, 12.377], [9.682, 7.615, 13.216], [2.57, 7.207, 11.497], [7.286, 8.563, 8.102], [1.901, 3.538, 7.751], [2.044, 0.7, 13.051], [2.138, 2.304, 12.874], [2.05, 4.341, 9.17], [8.73, 0.035, 9.53], [4.813, 8.444, 11.762], [4.008, 9.13, 7.591], [3.65, 4.71, 9.274], [6.119, 5.39, 7.943], [0.86, 5.498, 9.011], [5.315, 9.823, 14.063], [8.849, 0.843, 13.441], [3.455, 10.267, 8.586], [7.825, 4.046, 12.338], [4.84, 9.963, 12.585], [6.698, 5.622, 6.391], [3.082, 10.198, 5.429], [10.427, 3.673, 12.442], [2.336, 0.606, 7.762], [9.631, 0.02, 12.317], [7.866, 4.524, 6.044], [2.118, 4.957, 12.926], [9.377, 0.523, 6.597], [7.292, 7.122, 6.035], [1.704, 3.716, 6.148], [3.676, 7.601, 5.295], [1.979, 0.696, 6.168], [5.782, 0.251, 11.553], [8.955, 7.543, 14.636], [3.804, 6.419, 7.475], [4.608, 0.813, 9.109], [6.345, 3.539, 11.88], [7.148, 0.362, 9.369], [8.884, 2.026, 6.145], [8.414, 7.812, 9.012], [9.402, 3.874, 8.054], [4.685, 5.792, 8.666], [0.396, 0.261, 6.02], [1.776, 3.57, 10.566], [0.786, 7.737, 13.572], [2.661, 4.949, 5.586], [9.754, 5.168, 8.959], [0.123, 4.007, 5.787], [7.061, 2.13, 15.693], [5.889, 2.968, 14.814], [3.035, 9.278, 9.834], [7.603, 7.302, 10.322], [7.172, 8.71, 6.468], [9.262, 4.677, 11.984], [6.19, 2.569, 10.563], [8.358, 9.813, 6.099], [4.127, 9.036, 5.974], [3.829, 6.07, 5.892], [2.122, 2.226, 5.592], [3.612, 8.029, 10.667], [5.895, 1.022, 10.142], [5.762, 9.239, 5.802], [9.355, 9.004, 9.498], [10.145, 2.117, 15.678], [7.21, 2.429, 17.994], [2.302, 1.731, 16.752], [3.469, 8.716, 21.91], [-0.033, 4.834, 23.39], [1.716, 0.879, 23.013], [3.616, 6.857, 16.66], [6.964, 3.472, 21.92], [5.415, 4.899, 19.307], [1.717, 6.131, 23.018], [8.707, 4.882, 21.438], [6.969, 7.279, 23.444], [8.705, -0.369, 21.426], [-0.033, 7.277, 23.44], [3.49, 9.046, 19.668], [-0.034, 3.468, 21.915], [6.883, 8.888, 19.825], [-0.055, 6.194, 18.948], [5.568, 3.59, 17.738], [5.22, 7.601, 21.629], [8.946, 4.902, 14.846], [1.716, 4.881, 21.434], [2.574, 6.58, 18.786], [1.635, 8.394, 18.928], [6.964, 2.026, 23.442], [6.966, 8.718, 21.91], [8.713, 2.355, 21.626], [8.896, 5.071, 19.387], [8.716, 7.601, 21.626], [-0.034, 8.716, 21.911], [6.961, -0.416, 23.384], [0.956, 3.736, 17.482], [6.821, 7.651, 18.134], [-0.075, 8.875, 19.828], [8.712, 0.881, 23.012], [5.215, 2.355, 21.628], [3.638, 3.176, 17.101], [5.218, 4.883, 21.436], [8.039, 6.806, 16.762], [7.155, 6.14, 19.458], [0.429, 1.364, 17.537], [10.172, 9.649, 15.757], [3.468, -0.418, 23.383], [1.718, 2.352, 21.623], [-0.033, 2.025, 23.435], [8.799, -0.272, 19.314], [5.214, -0.368, 21.424], [3.467, 7.276, 23.44], [7.063, 3.614, 19.757], [1.717, 7.602, 21.626], [7.441, 9.559, 15.599], [5.218, 6.13, 23.022], [4.316, 1.072, 18.158], [7.225, 6.169, 14.995], [5.214, 0.877, 23.013], [-0.077, 3.792, 19.893], [3.456, 3.947, 19.355], [-0.042, -0.416, 23.382], [5.243, -0.298, 19.306], [8.63, 3.895, 17.688], [1.53, 4.919, 19.232], [1.606, -0.349, 17.827], [1.636, 7.725, 16.875], [8.612, 8.829, 17.913], [6.963, 4.835, 23.4], [8.715, 6.132, 23.022], [3.463, 2.024, 23.442], [3.467, 3.468, 21.917], [1.714, -0.371, 21.43], [10.277, 1.083, 19.324], [3.466, 4.834, 23.392], [5.723, 9.302, 17.572], [5.059, 6.475, 18.15], [6.963, 0.929, 19.282], [1.976, 0.167, 14.565], [6.19, 6.775, 11.489], [8.737, 0.99, 17.41], [5.602, 7.374, 15.813], [5.563, 4.908, 11.433], [8.594, 0.716, 15.361], [3.674, 9.34, 16.192], [6.822, 6.984, 13.248], [0.739, 0.144, 12.29], [5.568, 9.185, 15.701], [8.827, 8.469, 16.176], [6.156, 4.537, 15.044], [3.251, 4.987, 16.455], [3.148, 0.231, 17.122], [2.975, 7.296, 14.607], [2.208, 6.665, 13.141], [3.34, 0.004, 12.355], [4.496, 2.502, 15.461], [9.959, 4.028, 16.164], [1.608, 8.851, 15.233]]}, "run_times": ["melt and quench of 2 cells with the learned potential PET-MAD, 64 runs (166 atoms): 2,218 to 4,771 s each on 4 vCPUs (AMD EPYC, Intel Xeon).", "r²SCAN relaxation, 128 runs (166 atoms): 93 to 1,556 s each on 16 vCPUs (AMD EPYC, Intel Xeon).", "HSE06 single point, 4 runs (166 atoms): 420 to 564 s each on 16 vCPUs (AMD EPYC)."]}